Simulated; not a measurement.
{"what": "One Xe atom of 6.8 eV hits bare Pt(111), at 30° from the normal, as an ion from a plasma would", "aimed_at": "point 18 of an evenly scattered sequence, travelling at 322° from the x axis", "series": "Other records change one of the energy, the projectile, the angle, the aim and the surface.", "method": "Born–Oppenheimer dynamics on r²SCAN forces from plane-wave PAW DFT in VASP, at a cutoff of 400 eV, with the PAW files Pt and Xe_GW, the Γ point, Gaussian smearing of 0.2 eV and no dipole correction. Our script moved the atoms by velocity Verlet, with a varying time step. The slab was relaxed in r²SCAN, to forces of 0.02 eV/Å, and starts at rest, with no thermal or zero-point motion. The Xe arrives as a neutral atom with 6.8 eV far from the surface, and stands for an ion that has been neutralised on its way in. The atoms at the slab's back are on weak springs, with friction and a mass of at least 16 daltons, so that they take up the shock as a deep solid would. Atoms over 5.5 Å to the side of the first contact have a weaker friction, which takes up what would have spread sideways, unless the projectile has touched them or they're off their sites. Spin-polarised states are tried as atoms come loose, but only for H and for those with two or more unpaired electrons when free, and not always for fast ones, which can be taken out from 1 Å beyond a bond's length. If a trial's state is lower, and the atom or group that gains the moment is loose, that gets the difference back as motion, having been pulled back by too high a state. Otherwise the difference is lost. Whatever comes clear of the slab is taken out of the cell, and its energy is corrected for the rest of its way by calculating it and the slab apart. The run ends 60 fs after the last atom had 1 eV or was on its way out, or at a limit of time or steps. It goes on for up to 510 fs after the hardest collision while a halogen, or a projectile heavier than He, is driven in and most of the energy is potential, since it may then rebound. If a bond has changed, an atom other than H is over 2 Å from its place, or the slab has gained or lost an atom, it's then relaxed with its back held, which is a sudden quench.", "surface": "The slab was cut from the bulk crystal, with 5 atomic layers. The lowest 2 are held at the bulk's places. For this impact it was repeated sideways, to 2.33 times the area. The cell is Pt₁₄₀, over 187 Å², and 9.0 Å thick. Here only 28 atoms count as its back, and the rest are free.", "known_errors": "This is one trajectory, and no yield or mean. The first collision changes smoothly with the aim and the energy, but what leaves and what damage stays can change wholly with a shift of a few tenths of an Å, as a real surface's vibrations would bring. The surface is undamaged, where one under a plasma is soon disordered. The electrons stay in their ground state, so an ion's neutralisation energy and any heating of the electrons are left out. The usual cells' sizes and frictions were tested with the learned potential NEP89 and a ZBL repulsion, on 780 impacts of Ar at 25 to 75 eV on 13 surfaces, against cells of about 800 to 1,500 atoms, which for the amorphous ones were wider but no deeper. The projectile's fate was the same in 97%, and the energy that it kept differed by a mean 0.4% of the impact's. Where either cell lost an atom off its top, both lost as many in about 70%. The counts of broken bonds differed by 28% of their mean. In r²SCAN this method passed our check against measured scattering and trapping of noble gases on Pt and W, which doesn't test damage or sputtering. For Xe of 4 to 14 eV on Pt(111), the 89 of 96 trajectories that left at the measured angles lost a mean 47% of their energy, against 53% measured at 800 K (Rettner, Barker and Bethune, Phys. Rev. Lett. 67, 2183 (1991), read off a later replot). Their mean error was 11% of the loss, and 34% of its larger changes, of which 94% had the right sign. That met the mark that we had set beforehand. Of He atoms of 8, 15 and 25 eV on W(100), in a narrower cell of 64 atoms with the c(2×2) reconstruction, 0 of 32, 4 of 32, 9 of 32 weren't reflected, which a thin slab and a short run overstate, against 1%, 6%, 20% measured (van Gorkum and Kornelsen, Radiat. Eff. 52, 25 (1980)). That met the mark that we had set beforehand.", "depths": "Depths count down from the host's top, which is the highest atom of its own elements in the slab at rest, outside any loose molecule, and are negative above that. Bonds are judged by distance.", "first_atoms_near_the_line_of_flight_in_r²SCAN": [{"atom": "Pt", "depth_Å": 0.0, "off_the_line_by_Å": 0.68, "bonded_to": "9 Pt", "its_shortest_bond_Å": 2.77, "Bader_charge_e": -0.05}, {"atom": "Pt", "depth_Å": 0.0, "off_the_line_by_Å": 1.95, "bonded_to": "9 Pt", "its_shortest_bond_Å": 2.77, "Bader_charge_e": -0.05}, {"atom": "Pt", "depth_Å": 2.33, "off_the_line_by_Å": 0.69, "bonded_to": "12 Pt", "its_shortest_bond_Å": 2.77, "Bader_charge_e": 0.04}, {"atom": "Pt", "depth_Å": 2.33, "off_the_line_by_Å": 1.98, "bonded_to": "12 Pt", "its_shortest_bond_Å": 2.78, "Bader_charge_e": 0.04}], "outcome_in_r²SCAN": "The Xe is reflected, and keeps 2.16 eV (31.8% of its energy). Nothing else leaves within 384 fs. No bond is left broken or new.", "the_trajectory_in_r²SCAN": {"fs": 384, "steps": 73, "the_projectile's_greatest_depth_Å": -1.82, "its_closest_approaches_Å": {"Pt": 2.08}, "what_came_clear": [{"what": "Xe", "through": "the top", "clear_after_fs": 324, "kinetic_energy_far_away_eV": 2.16, "degrees_from_the_normal": 44, "turned_by_degrees": 111, "cost_of_the_rest_of_its_way_when_taken_out_eV": 0.04}], "greatest_kinetic_energy_of_one_of_the_slab's_atoms_eV": {"Pt": {"in_the_trajectory": 2.94, "from_a_head-on_collision_of_two_free_atoms": 6.54}}, "where_the_energy_is_at_the_end_eV": {"the_motion_of_all_that_left": 2.16, "the_motion_of_all_that_stayed": 1.84, "potential_energy": 1.43, "taken_up_by_friction": 1.37, "lost_by_the_total's_error": -0.01}, "some_steps": {"columns": ["fs", "the projectile's depth, Å", "its kinetic energy, eV", "its nearest atom, Å", "the slab's kinetic energy, eV", "the potential energy, eV"], "rows": [[1.3, -4.28, 6.86, "Pt 4.44", 0.0, -0.07], [24.0, -3.65, 6.91, "Pt 3.93", 0.0, -0.11], [44.4, -3.08, 6.87, "Pt 3.38", 0.0, -0.06], [65.0, -2.52, 6.46, "Pt 2.75", 0.01, 0.33], [87.3, -1.99, 3.9, "Pt 2.18", 0.2, 2.69], [98.0, -1.84, 1.58, "Pt 2.08", 1.14, 4.12], [132.2, -2.01, 1.81, "Pt 2.77", 2.47, 2.52], [168.2, -2.45, 2.2, "Pt 3.15", 2.35, 2.24], [204.2, -2.94, 2.3, "Pt 3.41", 1.67, 2.8], [240.2, -3.44, 2.28, "Pt 3.76", 1.6, 2.8], [276.2, -3.92, 2.24, "Pt 4.18", 1.66, 2.41], [312.2, -4.4, 2.21, "Pt 4.67", 1.95, 1.87], [354.2, null, null, null, 2.23, 1.34]]}}, "the_hardest_collision": {"about": "The step with the greatest force on the projectile, before anything had left. Its potential energy counts from the slab at rest and the projectile far away, and is a single point in each method on r²SCAN's structures. ", "fs": 98.0, "depth_Å": -1.84, "nearest_atom": "Pt", "distance_Å": 2.08, "r²SCAN_force_eV_per_Å": 16.6, "the_projectile's_kinetic_energy_eV": 1.58, "potential_energy_eV": {"r²SCAN": 4.12, "r²SCAN+rVV10": 3.79, "PBEsol": 3.54, "RPBE": 4.98}, "the_methods'_spread": "1.44 eV, which is 21% of the impact's energy"}, "starting_structure": {"about": "36 atoms at and beneath the first contact, relaxed in r²SCAN. All places are in Cartesian Å, with x and y from the aim, and z from the host's top. The line of flight crosses x = y = 0 at z = 2.00.", "cell": [[14.422, 2.776, 0.0], [-9.615, 11.102, 0.0], [0.0, 0.0, 23.0]], "atoms": ["Pt 0.19 -0.82 0.00", "Pt -2.22 0.57 0.00", "Pt -2.21 3.35 0.00", "Pt 2.59 -2.21 0.00", "Pt 0.19 -3.59 0.00", "Pt 2.59 3.35 0.00", "Pt -4.62 1.96 0.00", "Pt 5.00 1.96 0.00", "Pt -4.62 -3.59 0.00", "Pt 0.19 1.96 0.00", "Pt 2.59 0.57 0.00", "Pt -2.21 -2.21 0.00", "Pt -4.62 -0.82 0.00", "Pt 0.19 4.73 0.00", "Pt 5.00 -0.82 0.00", "Pt -2.21 -4.98 0.00", "Pt -0.61 0.57 -2.33", "Pt 1.79 -0.82 -2.33", "Pt -0.61 -2.20 -2.33", "Pt 1.79 1.96 -2.33", "Pt -3.01 -0.81 -2.33", "Pt -0.61 3.35 -2.33", "Pt -3.01 1.96 -2.33", "Pt 1.79 -3.59 -2.33", "Pt 4.20 0.57 -2.33", "Pt -3.01 -3.59 -2.33", "Pt 1.79 4.74 -2.33", "Pt -5.42 0.57 -2.33", "Pt -3.02 4.74 -2.33", "Pt 4.20 -2.20 -2.33", "Pt 0.99 0.57 -4.62", "Pt -1.41 -0.81 -4.62", "Pt -1.41 1.96 -4.62", "Pt 0.99 -2.20 -4.62", "Pt 0.99 3.35 -4.62", "Pt -3.82 0.58 -4.62"]}, "run_times": ["r²SCAN relaxation in VASP (140 atoms): 4,048 s on 32 vCPUs (AMD EPYC).", "single points of a free atom or molecule in VASP, in several spin states (r²SCAN) (1 atoms): 139 s on 16 vCPUs (AMD EPYC).", "a leg of a r²SCAN trajectory in VASP (141 atoms): 10,443 s on 32 vCPUs (AMD EPYC).", "single points in VASP (r²SCAN, r²SCAN+rVV10, PBEsol, RPBE), 2 runs (140 to 141 atoms): 1,139 to 1,524 s each on 32 vCPUs (AMD EPYC, Intel Xeon).", "single points of a free atom or molecule in VASP, in several spin states (r²SCAN, r²SCAN+rVV10, PBEsol, RPBE) (1 atoms): 111 s on 16 vCPUs (AMD EPYC).", "r²SCAN single point in VASP, with Bader's charges by critic2 (140 atoms): 1,088 s on 32 vCPUs (Intel Xeon)."]}